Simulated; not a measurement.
{"formula": "MgSe", "space_group": "F-43m", "property": "point defect", "of": {"defect": "Se vacancy"}, "method": {"name": "r²SCAN+rVV10 supercell at one k-point, searched from several starting structures in PBEsol, corrected for its size, and set against HSE06's band edges", "program": "VASP 6.6.1, with our DFT code for the band edges and the permittivity, and pydefect 0.10.1 for the correction", "known_error": "Seven anion vacancies' levels were 0.6 eV from measured ones on average; formation energies were 0.5 eV off for Schottky and Frenkel pairs, nearly all in halides, and a like calculation of neutral oxygen vacancies was 0.8 eV off."}, "notes": ["Charges from +2 to −2 were calculated, in a supercell of 54 atoms whose images lie 12.6 Å apart. There, at one mean-value k-point, away from Γ, VASP relaxed 13 defect structures with PBEsol, and then, with r²SCAN+rVV10, the best at each charge that the defect held. A relaxation stops, often at its first step in the second functional, once it is predicted to gain under 4 meV more in the first or 8 meV in the second, and that gain is counted. One that runs out of steps may have up to 50 meV left. The size correction (after Kumagai and Oba) uses a static permittivity of 6.6.", "The remaining notes are on the crystal's structure and ground state.", "The gap in r²SCAN+rVV10 is typically 20 to 30% too narrow, by our tests."], "caution": "Some of these results are doubtful; see the notes after them.", "values": {"host_band_gap_eV": 3.67, "stable_charges": [2, 1, 0], "transition_levels": [{"charges": "+2/+1", "above_valence_band_eV": 1.92, "below_conduction_band_eV": 1.75}, {"charges": "+1/0", "above_valence_band_eV": 1.98, "below_conduction_band_eV": 1.69}], "formation_energy_with_fermi_level_at_valence_band_top_eV": {"+2": -2.23, "+1": -0.31, "0": 1.67, "-1": 5.48}, "formation_energy_with_fermi_level_in_mid_gap_eV": 1.44, "growth_for_these_energies": {"favours_the_defect": "most", "chemical_potentials_from_elements_at_0_K_eV": {"Se": -2.9}, "in_equilibrium_with": ["elemental Mg"]}, "opposite_growth": {"chemical_potentials_from_elements_at_0_K_eV": {"Se": -0.11}, "in_equilibrium_with": ["solid MgSe₂ from the Materials Project"], "adds_to_formation_energy_eV": 2.79}, "unpaired_electrons": {"+2": 0, "+1": 1, "0": 0}, "capture_of_a_carrier": {"charge_before": 1, "captures": "hole", "zero_phonon_line_eV": 1.92, "relaxation_energy_eV": 1.19, "mean_phonon_energy_meV": 23, "huang_rhys_factor": 51.0, "classical_barrier_to_nonradiative_capture_eV": 0.11, "emission_peak_if_radiative_eV": 0.73, "emission_width_at_300_K_eV": 0.6}}, "structure": {"cell": {"a": 5.928}, "sites": [["Mg", "4a", 0, 0, 0], ["Se", "4c", 0.25, 0.25, 0.25]], "relaxed_in": "r²SCAN+rVV10", "starting_structure": "a calculated one from the Open Quantum Materials Database"}, "ground_state": {"method": "r²SCAN+rVV10", "program": "our DFT code", "energy_above_hull_meV_per_atom": 24, "magnetic_order": "none"}, "notes_on_the_results": {"notes": ["Aligned by the mean electrostatic potential, HSE06's valence-band top lies 0.34 eV below r²SCAN+rVV10's, and its conduction-band bottom 0.03 eV above r²SCAN+rVV10's, whose gap is 3.30 eV with the supercell's settings. Unless it is said below, a deep level stays put while those edges move, so its depth changes by that edge's shift.", "No negative state was found to be stable in the gap (though the crossing (0/−1) lies only 0.14 eV inside the conduction band).", "At a charge of +2, its 4 nearest Mg (at first 2.57 Å away) move about 0.65 Å outwards. At a charge of +1, with one unpaired electron, its 4 nearest Mg (at first 2.57 Å away) move about 0.15 Å outwards. At a charge of 0, its 4 nearest Mg (at first 2.57 Å away) move about 0.25 Å inwards.", "At a charge of +1 the defect can capture a hole from the valence-band top, which frees 1.92 eV. The atoms then move, by 5.1 amu^½ Å in mass-weighted distance, and give 1.19 eV to phonons, so the emission peaks at 0.73 eV. Of that relaxation, 0.21 eV is the correction for the cell's size, mostly for the ions' polarisation beyond it. The motion and its forces are only those within the cell. By the forces that set off that motion, the phonons' mean energy is 23 meV, and so the Huang–Rhys factor is 51. That makes the band 0.39 eV wide at half its height in the cold, and 0.60 eV at 300 K. The two states' parabolas cross 0.11 eV up, which is the classical barrier to capture without light. Any error in HSE06's gap passes into these energies. Stiff modes rule the phonons' mean energy, so the Huang–Rhys factor is a lower bound. In our tests in GaN, this method's emission peaks were 0.15 to 0.9 eV too low.", "With the Fermi level at the valence-band top, the formation energy is 10.04 eV at a charge of −2. By these runs that charge is never stable, and in a larger cell the defect may not keep it.", "With the Fermi level less than 1.11 eV above the valence-band top its energy is below zero, so it would form until it had pushed the Fermi level back.", "The charge +1 is stable by only 0.03 eV, which is within this method's error, so it may not be stable at all. HSE06 often makes so wide a gap too narrow, by a few tenths of an eV or, in the widest, by over 2 eV, so levels may lie further from one edge or both than is given, and one just inside the true gap may be missed. The edges' error also passes into the formation energies of charged states, and of those with a shallow or localised carrier.", "The remaining notes are on the crystal's structure and ground state.", "The crystal lies 24 meV per atom above another structure of this formula, a measured one (COD 9008673) in space group Fm-3m."]}, "run_times": {"this_property": ["Our DFT code, r²SCAN single point, 2 runs (2 atoms): 3 s (9×9×9 k-mesh) and 4 s (6×6×6 k-mesh) on 4 vCPUs (AMD EPYC).", "Our DFT code, r²SCAN single point with band energies, 2 runs (2 atoms, 6×6×6 k-mesh): 3 s (bands at 45 k-points) and 5 s (bands at 2 k-points) on 4 vCPUs (AMD EPYC).", "Our DFT code, HSE06 single point with band energies (2 atoms, 5×5×5 k-mesh, bands at 2 k-points): 7 s on 16 vCPUs (AMD EPYC).", "Our DFT code, r²SCAN single point with band energies (2 atoms, 7×7×7 k-mesh, bands at 4 k-points): 3 s on 4 vCPUs (Intel Xeon 6975P-C).", "Our DFT code, r²SCAN DFPT Γ-point phonons, permittivity and Born charges with their ground state (2 atoms, 6×6×6 k-mesh, further k-points of its own for the field's response): 8 s on 4 vCPUs (Intel Xeon Platinum 8488C).", "pydefect, finite-size charge corrections, 16 runs: 2 to 4 s each on 4 vCPUs (AMD EPYC), summing to 41 s.", "Its runs, timed or not, include those on the perfect crystal, and any on an element, but not those behind its hull of competing phases."]}}